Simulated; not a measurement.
{"formula": "CuGa2AsS2", "space_group": "I-4m2", "property": "point defect", "of": {"defect": "Ga vacancy"}, "method": {"name": "HSE06 supercell at one k-point, with the atoms held where r²SCAN left them after a search in PBEsol, and corrected for its size", "program": "VASP 6.6.1, with our DFT code for the band gap and the permittivities, and pydefect 0.10.1 for the correction"}, "notes": ["Charges from +1 to −3 were calculated, in a supercell of 54 atoms whose images lie 11.5 Å apart. There, at one mean-value k-point, away from Γ, VASP relaxed 19 defect structures with PBEsol, and then, with r²SCAN, the best at each charge that the defect held. A relaxation stops, often at its first step in the second functional, once it is predicted to gain under 4 meV more in the first or 8 meV in the second, and that gain is counted. One that runs out of steps may have up to 50 meV left. The size correction (after Kumagai and Oba) uses a static permittivity of 9.9 to 11.4 by axis, from our DFT code's perturbation theory with r²SCAN. That functional gives this crystal a direct gap of only 0.40 eV, so the permittivity is a rough one, from a coarse k-mesh that avoids the points of high symmetry.", "At a charge of −1 or above, the vacancy's holes can bond the anions around it in many ways. So further starting structures brought those anions together, or moved one towards the empty site. The most promising new structures, if any, were also relaxed in r²SCAN, and count where it finds them clearly lower. A still lower one isn't ruled out.", "Only the nearest neighbours are listed, so longer bonds may be left out.", "The remaining notes are on the crystal's structure and ground state.", "r²SCAN puts Cu's and Ag's filled d levels too high, so such a compound's gap is typically 0.6 to 1.1 eV too narrow, and can close."], "caution": "Some of these results are doubtful; see the notes after them.", "structure": {"cell": {"a": 3.841, "c": 16.24}, "sites": [["Cu", "2a", 0, 0, 0], ["Ga", "4e", 0, 0, 0.3393], ["As", "2c", 0, 0.5, 0.25], ["S", "4f", 0, 0.5, 0.5782]], "relaxed_in": "r²SCAN", "starting_structure": "a calculated one, made by putting other elements into a structure from the Materials Project or the Crystallography Open Database and relaxing it with the learned potential PET-OMat"}, "values": {"host_band_gap_eV": 1.16}, "ground_state": {"method": "r²SCAN", "program": "our DFT code", "energy_above_hull_meV_per_atom": 39, "magnetic_order": "none"}, "notes_on_the_results": {"notes": ["VASP then ran HSE06 on three of the defect's structures and on the perfect cell, with the atoms held. Those are the states that were stable in r²SCAN or might become so, and the hybrid hasn't tested any other charge. The valence-band top is the perfect cell's highest level, moved by r²SCAN's step from its k-point to the true top, and the gap of 1.2 eV is HSE06's by our DFT code.", "As the Fermi level rises through the gap, the defect's charge seems to go from +1 to −3. (+1/−3) isn't settled: at a charge of −1, a further hole may well be held like the one before it, but this method can't show by how much. The charge of +1 may not be stable at all, since the state at a charge of −2 may lie lower.", "Counting from the valence-band top, the study from r²SCAN's energies, in the same gap, has (+1/−3) unsettled at 0.39 eV. Not all of that study's levels are settled.", "At a charge of −3, its 2 nearest S (at first 2.34 Å away) move about 0.1 Å outwards, and its 2 nearest As (at first 2.41 Å away) move about 0.45 Å inwards. At a charge of +1, one S atom nearby moves 1.9 Å, into the empty site, and then has 2 As at 2.28 Å.", "These further numbers aren't settled. By HSE06's own states, at +1, −1 and −3, (+1/−3) lies 0.48 eV above the valence-band top.", "The study in r²SCAN has these doubts, which the hybrid hasn't tested. With the Fermi level at the conduction-band bottom, Cu on Ga's site and a distant vacancy of Cu together cost 0.7 eV less, so there this vacancy may turn into such a pair."], "on_the_method": {"known_error": "This sort of defect wasn't checked systematically, but donors' levels deeper than 0.1 eV were 0.3 eV from measured ones on average, and anion vacancies' 0.5 eV."}}, "run_times": {"this_property": ["Our DFT code, r²SCAN single point (6 atoms, 72 k-points): 6 s on 4 vCPUs (AMD EPYC).", "Our DFT code, HSE06 single point (6 atoms, 147 k-points): 26 s on 16 vCPUs (AMD EPYC).", "Our DFT code, r²SCAN single point with band energies (6 atoms, 144 k-points, bands at 4 k-points): 7 s on 4 vCPUs (AMD EPYC).", "Our DFT code, r²SCAN DFPT permittivity and Born charges with their ground state (6 atoms, 64 k-points): 2.8 min on 4 vCPUs (AMD EPYC).", "Our DFT code, r²SCAN DFPT Γ-point phonons with their ground state (6 atoms, 64 k-points): 12 min on 4 vCPUs (AMD EPYC).", "pydefect, finite-size charge corrections, 24 runs: 2 to 3 s each on 4 vCPUs (AMD EPYC), summing to 51 s.", "Its runs, timed or not, include those on the perfect crystal, and the semilocal search for the defect's structures."]}}